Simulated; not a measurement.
{"molecule": "SnH(NMe2)", "what": "The cross section and rate for the ionisation of (dimethylamido)hydridotin by electrons, with its polarisability, in the gas", "formula": "C2H7NSn", "ligands": {"NMe2": "dimethylamido"}, "about": "Each species is calculated as one molecule in vacuum, in its lowest form found. Molecules are chosen to fill series, and some have never been made.", "series": ["The ions of MH(NMe2), in the gas", "The ions of Sn(NMe2)X, in the gas", "The ions of SnHX, in the gas", "The ions of SnHₙ(NMe2), in the gas", "The ions of SnH₂₋ₙ(NMe2)ₙ, in the gas", "The ions of SnH(NMe2)ₙ, in the gas"], "method": {"structure": "The lowest form found of the neutral, a singlet, from starts that the learned potential OrbMol-v2 proposed. It was relaxed in ωB97X-D3(BJ), in PySCF.", "cross_section": "The binary-encounter-Bethe (BEB) model of Kim and Rudd (Phys. Rev. A 50, 3954), a formula with no fitted constant, on the binding and kinetic energies of Hartree–Fock orbitals from PySCF 2.15.1. Those are in def2-TZVP. The level with the largest share (94%) of the orbital that ωB97X-D3(BJ)'s ion lacks is moved to ωB97M-V's vertical ionisation energy, as is any that lies above that, and the others keep Hartree–Fock's energies, which are often too deep. The rates depend strongly on those levels, so they're rougher than the peak. It's the total over all the ions that a collision gives, but leaves out excitation followed by autoionisation. Orbitals of like energies are listed together. Atoms beyond Ne have that basis uncontracted, and SBKJC core potentials, after Huo and Kim (Chem. Phys. Lett. 319, 576). Ionisation from those cores is left out.", "on_G₀W₀'s_levels": "The same sum, on ωB97X-D3(BJ)'s orbitals in that basis, with their binding energies from PySCF's G₀W₀ (density-fitted, by analytic continuation), and with no level moved. Each estimates a band of the photoelectron spectrum, without spin–orbit coupling, though beyond about 20 eV a real band often breaks up into satellites. Levels that DFT puts deeper than 40 eV only keep DFT's energies, and are marked so. A level's make-up is Löwdin's, in the free atoms' orbitals.", "dipole_and_polarisability": "ωB97M-V without its VV10 term, in PySCF, with all electrons in x2c-TZVPPall and diffuse functions. The polarisability is the electronic part alone, from the dipole in small static fields."}, "checks_against_measurements": ["On 13 measured peak cross sections of main-group molecules (etchants, CO2 and halides of Si, Ga, Ge and Sn), BEB on Hartree–Fock's levels is off by a mean of 1.54 Å² (20.6%), and it misses the limits that were set beforehand (20% in values, 50% in their differences, and 85% of those with the right sign). Its mean signed error is -9.8%, and its largest is 3.71 Å². Its differences between related molecules are 38% off, and 10 of the 11 that are clearly not zero have the right sign. On those 13, BEB on G₀W₀'s levels is off by 22.7%, and misses the limits too. On 7 more (alcohols, oxides of nitrogen and C2H2), which are too few to judge, the two are off by 12.5% and 20.6%, or 16.1% and 19.5% with a rough value for SiMe4.", "The rates, and the cross sections away from the peak, aren't checked.", "On 240 measured photoelectron bands up to 20 eV, of 50 small closed-shell molecules with no metal (matched in order), G₀W₀ is off by a mean of 0.24 eV (1.6%) and at most 1.0 eV, which passes the limit of 3% that was set beforehand. On 58 measured first bands of closed shells, many with heavy atoms, G₀W₀ is off by a mean of 0.15 eV (1.3%) and at most 0.5 eV, which passes the limit of 3% that was set beforehand. Radicals' aren't checked.", "On 16 measured polarisabilities (of hydrides, halides, three metallocenes and OsO4), ωB97M-V is off by a mean of 0.31 Å³ (3.6%), which passes the limit of 6% that was set beforehand, as do its trends. It had no case like this one, so this counts as unchecked."], "vertical_ionisation_energy_eV": {"ωB97M-V": 8.46, "PBE0-D3(BJ)": 8.32, "r²SCAN-D4": 8.24, "B2GP-PLYP-D3(BJ)": 8.39, "CCSD(T)": 8.43}, "Hartree–Fock_orbitals_[binding_eV,kinetic_eV,electrons]": [[8.6, 12.7, 2, "moved to the ionisation energy"], [9.3, 37.2, 2], [11.9, 28.8, 2], [13.8, 34.0, 2], [14.6, 27.5, 2], [14.9, 19.9, 2], [16.2, 33.4, 2], [16.7, 25.9, 2], [17.9, 24.5, 2], [22.6, 37.5, 2], [25.7, 37.0, 2], [32.1, 46.3, 2], [305.9, 435.9, 4], [422.9, 602.0, 2]], "BEB_cross_section_Å²": {"10 eV": 0.601, "12 eV": 1.51, "15 eV": 2.99, "20 eV": 5.79, "30 eV": 9.56, "50 eV": 12.2, "70 eV": 12.5, "100 eV": 11.9, "200 eV": 9.08, "500 eV": 5.18, "1000 eV": 3.11}, "its_peak": {"eV": 65, "Å²": 12.6}, "BEB_rate_coefficient_for_Maxwellian_electrons_m³_per_s": {"kT = 2 eV": {"value": 7.4e-16, "with_the_methods'_highest_and_lowest_ionisation_energies": [7.4e-16, 8.2e-16]}, "kT = 3 eV": {"value": 4.5e-15, "with_the_methods'_highest_and_lowest_ionisation_energies": [4.5e-15, 4.8e-15]}, "kT = 5 eV": {"value": 2.3e-14, "with_the_methods'_highest_and_lowest_ionisation_energies": [2.3e-14, 2.4e-14]}, "kT = 10 eV": {"value": 1e-13, "with_the_methods'_highest_and_lowest_ionisation_energies": [1e-13, 1e-13]}}, "on_G₀W₀'s_levels": {"G₀W₀_levels_[binding_eV,kinetic_eV,electrons,make-up]": [[8.6, 13.8, 2, "48% Sn 5p, 25% Sn 5s"], [8.6, 37.2, 2, "65% N 2p"], [11.2, 30.8, 2, "32% N 2p, 32% H 1s"], [13.1, 34.3, 2, "53% C 2p, 32% H 1s"], [13.8, 28.2, 2, "59% C 2p, 38% H 1s"], [14.1, 20.3, 2, "32% H 1s, 32% C 2p"], [15.1, 34.6, 2, "47% C 2p, 28% N 2p"], [15.5, 26.3, 2, "52% C 2p, 25% H 1s"], [16.5, 24.0, 2, "28% C 2p, 26% N 2p"], [20.2, 38.0, 2, "29% H 1s, 22% C 2s"], [22.9, 38.2, 2, "48% C 2s, 32% H 1s"], [27.3, 47.1, 2, "44% N 2s, 26% C 2s"], [280.0, 435.5, 4, "99% C 1s", "DFT's"], [392.0, 601.4, 2, "100% N 1s", "DFT's"]], "BEB_cross_section_Å²": {"10 eV": 0.659, "12 eV": 1.66, "15 eV": 3.34, "20 eV": 6.52, "30 eV": 10.6, "50 eV": 13.4, "70 eV": 13.7, "100 eV": 12.9, "200 eV": 9.83, "500 eV": 5.59, "1000 eV": 3.34}, "its_peak": {"eV": 64, "Å²": 13.7}, "BEB_rate_coefficient_for_Maxwellian_electrons_m³_per_s": {"kT = 2 eV": 8.1e-16, "kT = 3 eV": 5e-15, "kT = 5 eV": 2.6e-14, "kT = 10 eV": 1.1e-13}, "agreement": "Its first level, at 8.59 eV, is 1% above ωB97M-V's vertical ionisation energy without its spin–orbit shift. Its peak is 9% above that on Hartree–Fock's levels, and its rate at kT = 3 eV is 11% above theirs."}, "in_ωB97M-V": {"dipole_moment_D": 0.86, "mean_polarisability_Å³": 12.4}, "atoms_in_ωB97X-D3(BJ)_Å": "Sn 0.000 0.000 0.000; H -0.780 -0.050 1.591; C 0.764 2.726 -1.053; N 0.160 2.002 0.050; C -0.277 2.887 1.111; H 0.056 3.439 -1.498; H 1.084 2.035 -1.837; H 1.642 3.297 -0.724; H 0.566 3.465 1.517; H -1.020 3.609 0.744; H -0.724 2.313 1.922", "run_times": ["ωB97X-D3(BJ) relaxations of a neutral species, with its vibrations, and its single points in four functionals and with spin–orbit coupling, and its ions at that structure, its Hartree–Fock orbitals and its dipole in small fields, in PySCF (11 atoms): 1,092 s on 4 vCPUs (AMD EPYC).", "ωB97X-D3(BJ) single points of a neutral and its cation, with the neutral's Hartree–Fock orbitals and G0W0 levels, in PySCF (11 atoms): 55 s on 4 vCPUs (Intel Xeon)."]}